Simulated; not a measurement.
{"formula": "La4Cu3Sb8", "space_group": "I-42m", "property": "optical response and colour of a metal", "method": {"name": "r²SCAN+rVV10", "program": "dft", "known_error": "In our tests on 21 metals, its reflectance near 633 nm missed the measured one by 4 percentage points in the median, but by 19 to 28 in copper, TiN and AuAl₂, and in an earlier test by 38 in VN."}, "notes": ["The spectrum is that of independent particles, without local fields or spin–orbit coupling. The free electrons' damping isn't calculated, but taken as 0.1 eV. The transitions between bands are smeared by 0.1 eV, and their lifetimes, which would smooth peaks and dips, are left out.", "A reflectance is a flat surface's at normal incidence, and the colour is that of its mirror reflection in daylight. They and ε are means over polarisations. The film is free-standing and has that mean ε, and the sunlight is AM1.5G. The sphere is far smaller than the wavelength, and a value for a range is a mean over photon energy. The dip is the lowest clear local minimum from 390 to 750 nm, and its place is only rough.", "r²SCAN+rVV10 puts the filled d bands of Cu too high, so any transitions from them begin too low, in a true metal by some tenths of an eV. r²SCAN+rVV10 misplaces the f levels of La, so the transitions from or to them are unreliable.", "The lowest plasmon is taken as the first energy at which ε₁ rises through zero with an ε₂ under 2, or under 5 if that zero is sharp. The strongest peak of energy loss can lie far higher. Over 8 eV ε₁ often grazes zero, so the plasmon can be many eV wide, and another zero could have counted. Its energy hasn't been tested against measurement."], "structure": {"cell": {"a": 6.253, "c": 20.037}, "sites": [["La", "8i", 0.2491, 0.2491, 0.1205], ["Cu", "2a", 0, 0, 0], ["Cu", "4c", 0, 0.5, 0], ["Sb", "4d", 0, 0.5, 0.25], ["Sb", "4e", 0, 0, 0.2499], ["Sb", "8i", 0.2469, 0.2469, 0.4318]], "relaxed_in": "r²SCAN+rVV10", "starting_structure": "a calculated one from the Materials Project"}, "values": {"unscreened_plasma_energy_of_free_electrons_eV": 4.52, "least_unscreened_plasma_energy_over_polarisations_eV": 1.5, "polarisation_of_plasmon_and_onset": "across c", "lowest_plasmon_eV": 14.34, "interband_onset_eV": null, "reflectance_percent": {"450 nm": 43, "550 nm": 43, "633 nm": 41, "650 nm": 41}, "permittivity_at_633_nm": {"ε1": 6.0, "ε2": 12}, "dip_in_reflectance": {"wavelength_nm": 660, "reflectance_percent": 41}, "interband_ε2": {"0.5 eV": 17, "0.75 eV": 22, "1 eV": 18, "1.25 eV": 11, "1.5 eV": 9.2, "2 eV": 12, "3 eV": 15, "5 eV": 8.4}, "colour_CIELAB": {"L*": 71, "a*": 0, "b*": -1, "C*": 1}, "sunlight_absorbed_by_an_opaque_piece_percent": 47, "daylight_through_a_10_nm_film_percent": 33, "width_of_hyperbolic_range_eV": 0.38, "absorption_of_a_small_sphere_in_water_um2_per_um3": {"400 to 700 nm": 14, "700 to 1350 nm": 8.0}, "mean_interband_ε2_from_800_to_2500_nm": 15}, "ground_state": {"method": "r²SCAN+rVV10", "program": "dft", "energy_above_hull_meV_per_atom": 0, "magnetic_order": "none"}, "notes_on_the_results": {"notes": ["The free electrons' plasma energy is 4.52 eV (5.4 across c and 1.5 along c). The plasmon is given for light polarised across c, where the crystal conducts best. That polarisation's ε₁ first rises through zero at 1.80 eV, but with an ε₂ of 9.8 that is too damped to count as a plasmon. The lowest zero that is sharp, or has little loss, is the plasmon at 14.34 eV.", "Up to 8 eV, the mean ε₂ of the transitions between bands has local peaks of 24 at 0.8 eV and 15 at 3.1 eV. For light polarised across c, the ε₂ of the transitions between bands is already over 1 at 0.3 eV, the lowest energy that is looked at, so no onset is given. A clear window, in which it stays under 1 just above the plasmon, is looked for only where the plasmon lies under 5 eV.", "Between 0.5 and 5 eV, a small sphere of it in water absorbs with its most prominent peak at 1.66 eV, where its cross-section for each volume is 14 μm² per μm³ and ε is −2.9 + 9.2i for the polarisation that absorbs most. By 5 eV that cross-section has risen further, to 63. The sphere's plasmon needs ε₁ near −3.5 and a small ε₂.", "From 0.50 eV to 0.88 eV the crystal is hyperbolic: ε₁ is negative for one polarisation and positive for another, and in both larger in size than ε₂. The loss matters least at 0.60 eV, where ε is −83 + 28i across c and 17 + 12i along c. Its lower end is set by the positive ε₁, and just beyond it ε is 11 + 11i along c. Its upper end is set by the positive ε₁, and just beyond it ε is 17 + 17i along c."]}, "run_times": {"this_property": ["r²SCAN+rVV10 single point with independent-particle optics (15 atoms, 147 k-points, 268 bands, k·p interpolation between the k-points): 3.9 min on 4 vCPUs (AMD EPYC)."]}}